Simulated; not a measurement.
{"formula": "RhIn5", "space_group": "I4/mcm", "property": "relaxed structure and formation energy", "method": {"name": "r²SCAN", "program": "dft", "known_error": "On alloys and other crystals with few anions or none in our tests, it missed measured formation enthalpies by 0.05 eV per atom and volumes by 1.5% on average. Its competing phases and elements may have used any of our builds. Put on one zero, their energies agreed within 0.13 meV per atom in nine of ten, but about one magnetic run in fifty ended in another state."}, "notes": ["A learned potential took the relaxation's first steps, and DFT finished it. No distortion of lower symmetry was looked for, except any that an order of spins or orbitals brings, so the crystal may be unstable against one.", "The hull is built from a list of measured and predicted phases of these elements, in the same method. Most of those were relaxed by a learned potential and then loosely by DFT, which in a few left the potential's cell as it was.", "In our tests the cohesive energies of 22 transition metals missed by 0.4 eV per atom on average, and a compound carries its elements' errors in proportion.", "The states at the Fermi level are averaged over about 0.1 eV.", "A label such as In1 counts that element's sites, in the structure's order.", "The formation energy is relative to fcc Rh and tetragonal In."], "structure": {"cell": {"a": 7.085, "c": 10.769}, "sites": [["Rh", "4a", 0, 0, 0.25], ["In", "4c", 0, 0, 0], ["In", "16l", 0.153, 0.653, 0.1437]], "relaxed_in": "r²SCAN", "before_relaxation": {"source": "a guess, made by putting other elements into another crystal's structure, and relaxing or resizing it with learned potentials", "space_group": "I4/mcm", "cell": {"a": 7.095, "c": 10.677}, "sites": [["Rh", "4a", 0, 0, 0.25], ["In", "4c", 0, 0, 0], ["In", "16l", 0.1523, 0.6523, 0.1449]]}}, "values": {"formation_energy_eV_per_atom": -0.255, "energy_above_hull_meV_per_atom": 13, "cohesive_energy_eV_per_atom": 3.16, "band_gap_eV": 0.0, "states_at_fermi_level_per_eV_per_atom": 0.39, "unenhanced_sommerfeld_coefficient_mJ_per_K2_per_mol_of_atoms": 0.92, "density_g_per_cm3": 8.32, "volume_Å3_per_atom": 22.53, "magnetic_order": "none", "dimensions_of_bonding": 3, "is_polar": false, "nearest_neighbours_Å": {"Rh–In": 2.69}, "neighbours": {"Rh": "10 In (2 at 2.69 and 8 at 2.92 Å)", "In1": "2 Rh at 2.69 Å (180° apart) and 8 In at 3.10 Å", "In2": "2 Rh at 2.92 Å and 7 In at 3.00 to 3.15 Å"}, "lowest_mixture_of_other_formulas": [{"formula": "RhIn3", "space_group": "P4_2/mnm", "share_of_atoms": 0.667, "formation_energy_eV_per_atom": -0.392, "structure_is_from": "the Materials Project"}, {"formula": "In", "space_group": "Cmce", "share_of_atoms": 0.333, "formation_energy_eV_per_atom": -0.019, "lies_below_the_elements_reference": true, "structure_is_by_analogy": true}], "energy_above_that_mixture_meV_per_atom": 13}, "notes_on_the_results": {"notes": ["Learned potentials relaxed some other structures of this formula and put them higher, and DFT didn't calculate them, so one may still be lower. The nearest is in space group Pmma, and is estimated to lie about 15 meV per atom higher.", "The relaxed crystal is itself among the listed phases, one built by analogy with a form of RhGa₅.", "No lower state came from starting with parallel or opposed spins."]}, "run_times": {"relaxation_and_ground_state": ["The learned potential PET-MAD, first guess at the structure, which DFT may not use (12 atoms): 14 s on 4 vCPUs (AMD EPYC).", "r²SCAN single point, 7 runs (12 atoms): from 7 s (5×5×5 k-mesh, light settings) to 62 s (75 k-points, spin-polarised) on 4 vCPUs, summing to 3.2 min.", "r²SCAN single point, 4 runs (24 atoms, 64 k-points, spin-polarised, light settings): 8 to 14 s each on 16 vCPUs (AMD EPYC), summing to 46 s.", "r²SCAN relaxation, 2 runs (12 atoms): 9 s (7×7×7 k-mesh, 6 steps) and 10 s (144 k-points, 5 steps) on 16 vCPUs (AMD EPYC).", "r²SCAN single point with band energies (12 atoms, 200 k-points, bands at 90 k-points): 8 s on 16 vCPUs (AMD EPYC).", "Together these used 33 vCPU-minutes."]}}